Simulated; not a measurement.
{"formula": "TiVSn4", "space_group": "I4/mcm", "property": "magnetic moments under pressure", "method": {"name": "r²SCAN, from cells of slightly less and more volume with the shape and atoms relaxed, at 0 K", "program": "dft", "known_error": "In our tests of r²SCAN on three strongly magnetic metals, the net moment's fall with pressure was within 12% of the measured one in two of them, but three times too small in YFe₂, and in 29 crystals whose d ln m/d ln V was 1 or more, another meta-GGA found no magnetic order in half, and typically differed by a factor of two in the rest."}, "notes": ["The values leave out spin–orbit coupling.", "The remaining notes are on the crystal's structure and ground state.", "r²SCAN puts grey tin, the reference for Sn, about 0.1 eV per atom too far below white tin, the metal (against the real difference in Mehl et al., arXiv:2010.07168). So a metal's formation energy can be about 0.1 eV too high for each Sn atom, as our fit to measured intermetallics also finds, with a wide scatter. That changes its energy above the hull only where elemental Sn is a competing phase.", "r²SCAN can give a metal moments that are too large, or that the real one lacks, and can choose the wrong order."], "structure": {"cell": {"a": 6.782, "c": 11.398}, "sites": [["Ti", "4c", 0, 0, 0], ["V", "4a", 0, 0, 0.25], ["Sn", "16l", 0.1615, 0.6615, 0.1335]], "relaxed_in": "r²SCAN", "starting_structure": "a calculated one from the Alexandria database"}, "values": {"log_moment_slope_with_log_volume": 1.94, "hydrostatic_bulk_modulus_GPa": 79.6}, "ground_state": {"method": "r²SCAN", "program": "dft", "energy_above_hull_meV_per_atom": 60, "magnetic_order": "ferrimagnetic"}, "notes_on_the_results": {"notes": ["With 2% less and more volume (steps of 0.02 in ln V), and the shape and atoms relaxed, in the same magnetic order, the pressure changes by +1.67 and −1.51 GPa, which is a bulk modulus of 79.6 GPa. Each 1% of volume changes a by 0.34% and c by 0.33%.", "The integral of the spin density's size, which is 0.65 μB per atom, changes by −3.96% when squeezed and by +3.80% when stretched, so d ln m/d ln V is 1.94. The net moment changes by −0.004 and +0.004 μB per formula unit."]}, "run_times": {"this_property": ["r²SCAN relaxation in a fixed cell, 5 runs (12 atoms, 432 k-points, spin-polarised): from 13 s (2 steps) to 73 s (3 steps) on 16 vCPUs, summing to 3.2 min."]}}